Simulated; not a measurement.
{"formula": "CuTiSn2S5", "space_group": "Cmc2_1", "property": "surface energy and work function", "of": {"face": "(0 0 1)", "terminations": ["S, with Sn at 0.09 Å beneath it as cut", "SnS, with S at 1.31 Å beneath it as cut"]}, "method": {"name": "r²SCAN+rVV10 on a slab", "program": "dft", "known_error": "In our r²SCAN tests, work functions were 0.2 eV too low on average and up to 0.7 (37 faces of 16 crystals), and five elements' mean surface energies within 21% of measurement; compounds' are untested."}, "notes": ["The surface stress is rough: in our test on one face of a metal, it went from 0.8 to 1.9 N/m with the mesh and the thickness.", "The cut breaks 16.8 Sn–S (2.75 to 3.07 Å) bonds per nm², for the two new faces together.", "The slab's two sides differ, so its energy and stress are their means, and any pair of numbers is in the order of the terminations.", "The slab is bare and stoichiometric. A learned potential (PET-OMat) chose its cut and starting positions, from which r²SCAN+rVV10 relaxed it, with its middle held. A reconstruction may have been missed, and no other thickness was tried.", "The values leave out spin–orbit coupling."], "caution": "The crystal's structure or ground state is in some doubt; see the notes after the results.", "structure": {"cell": {"a": 3.623, "b": 16.453, "c": 12.204}, "sites": [["Cu", "4a", 0, 0.0812, 0], ["Ti", "4a", 0, 0.2918, 0.4323], ["Sn", "4a", 0, 0.3841, 0.795], ["Sn", "4a", 0, 0.3983, 0.17], ["S", "4a", 0, 0.0181, 0.1652], ["S", "4a", 0, 0.1372, 0.4399], ["S", "4a", 0, 0.2116, 0.06], ["S", "4a", 0, 0.225, 0.7873], ["S", "4a", 0, 0.4345, 0.3901]], "relaxed_in": "r²SCAN+rVV10", "starting_structure": "a calculated one from the Alexandria database", "slab": {"atoms": 18, "thickness_A": 12.2, "surface_cell": {"a": 3.62, "b": 8.42, "gamma": 77.6}}}, "values": {"mean_surface_energy_J_per_m2": 0.42, "work_function_eV": [5.57, 5.21], "mean_tensile_surface_stress_averaged_over_directions_N_per_m": 0.4, "outer_atoms_move_out_from_slab_middle_A": [{"S": 0.0}, {"S": -0.01, "Sn": -0.4}]}, "ground_state": {"method": "r²SCAN+rVV10", "program": "dft", "energy_above_hull_meV_per_atom": 79, "magnetic_order": "none"}, "notes_on_the_results": {"notes": ["Another cut of this face gives 0.39 J/m², as the mean of its two sides.", "The remaining notes are on the crystal's structure and ground state.", "The crystal's relaxation moved far from the starting structure.", "The crystal's strongest bonds, judged by their lengths, formed layers before its relaxation, and now form a three-dimensional network."]}, "run_times": {"this_property": ["The learned potential PET-OMat, first guess at the structure, which DFT may not use (18 atoms): 9 s on 4 vCPUs (AMD EPYC).", "The learned potential PET-OMat, screening and relaxations of candidate slabs, 4 runs: from 45 s (at most 112 atoms, 1 face) to 7.1 min (at most 112 atoms, 14 faces) on 16 vCPUs (AMD EPYC), summing to 11 min.", "r²SCAN+rVV10 relaxation in a fixed cell, 6 runs (cell with vacuum): from 54 s (18 atoms, 50 k-points, 8 steps) to 4.5 min (36 atoms, 30 k-points, 12 steps) on 16 vCPUs (Intel Xeon), summing to 12 min.", "r²SCAN+rVV10 single point, 9 runs: from 59 s (18 atoms, 105 k-points, cell with vacuum) to 2.3 min (18 atoms, 630 k-points) on 16 vCPUs (Intel Xeon), summing to 15 min.", "Together these used 10 vCPU-hours.", "These runs were for 6 cuts of its faces together."]}}